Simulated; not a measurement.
{"formula": "LaTiTaO6", "space_group": "C2", "property": "second-order optical susceptibility", "method": {"name": "r²SCAN perturbation theory to third order, for the electrons at low frequency with the ions held", "program": "The DFT code, with our own scripts for the figures over directions", "known_error": "In our tests on 17 crystals with gaps over 1.5 eV in r²SCAN, a main entry was typically 15% from the one measured with infrared light and at worst 3 times it, in NaNO₂, and small entries were far rougher."}, "notes": ["The response has local fields but no excitons, and keeps r²SCAN's own gap, which is about 4.0 eV on its k-mesh, though a mesh can miss the band edges.", "d is half of χ⁽²⁾, in Voigt's notation with x along a, y along b and z normal to both. Symmetry, and Kleinman's at low frequency, gives the entries that aren't listed, and all change sign in the inverted crystal.", "A powder's d is Kurtz and Perry's root mean square over orientations, which ignores phase matching. The largest d is a size, without its sign.", "Miller's ratio is the powder's d over the cube of the mean linear susceptibility.", "The values leave out spin–orbit coupling.", "The remaining notes are on the crystal's structure and ground state.", "In a wide-gap oxide of Ti, V, Nb, Ta, Mo or W, the gap in r²SCAN is typically 0 to 15% below the measured edge of absorption, by our tests."], "structure": {"cell": {"a": 11.226, "b": 8.861, "c": 5.272, "beta": 115.09}, "sites": [["La", "2a", 0, 0, 0], ["La", "2b", 0, 0.3877, 0.5], ["Ti", "4c", 0.2365, 0.6112, 0.2022], ["Ta", "4c", 0.2336, 0.7755, 0.6989], ["O", "4c", 0.1405, 0.1536, 0.4007], ["O", "4c", 0.1411, 0.2347, 0.8997], ["O", "4c", 0.1418, 0.6124, 0.7944], ["O", "4c", 0.1413, 0.7723, 0.2887], ["O", "4c", 0.1412, 0.9398, 0.7733], ["O", "4c", 0.146, 0.4515, 0.2789]], "relaxed_in": "r²SCAN", "starting_structure": "a calculated one from the Materials Project"}, "values": {"powder_d_pm_per_V": 1.45, "largest_d_with_pump_and_harmonic_polarised_alike_pm_per_V": 2.4, "light_polarised_for_that_d": "at θ = 40° from z and φ = 124° from x", "d_pm_per_V": {"d23": 1.89, "d22": -1.22, "d14": -0.79, "d16": 0.57}, "refractive_indices_for_light_polarised": {"at θ = 60° from z and φ = 0° from x": 1.994, "along b": 2.198, "at θ = 30° from z and φ = 180° from x": 2.231}, "miller_ratio_pm_per_V": 0.031}, "ground_state": {"method": "r²SCAN", "program": "dft", "energy_above_hull_meV_per_atom": 16, "magnetic_order": "none"}, "notes_on_the_results": {"notes": ["The remaining notes are on the crystal's structure and ground state.", "The crystal lies 16 meV per atom above another structure of this formula, one from the Materials Project in space group Pna2_1."]}, "run_times": {"this_property": ["r²SCAN DFPT Raman tensors and χ⁽²⁾ with their ground state (18 atoms, 3×3×3 k-mesh, 36-point k-mesh for the density and further k-points of its own for the field's response): 96 s on 16 vCPUs (Intel Xeon)."]}}